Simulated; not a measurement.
{"formula": "Sc3CoRh2", "space_group": "P-3m1", "property": "electric field gradients and quadrupole couplings", "method": {"name": "r²SCAN", "program": "dft", "known_error": "In our tests on 74 crystals, none a known magnet or with a U, 83 quadrupole couplings lay typically 10% from the measured ones, but small ones can be far off, and in four salts with nearly degenerate d orbitals Fe's Mössbauer splittings were mostly 1.6 to 3 times too large."}, "notes": ["The gradients are for atoms at rest. Vzz is the tensor's principal value of largest size. A coupling is the size of eQVzz/h, for the isotope's tabulated quadrupole moment Q (Stone, IAEA, INDC(NDS)-0833, 2021). A site's number counts its element's sites in the structure's order.", "The gradients are those of the magnetic state, whose order, uneven filling of the orbitals or slight distortion can give a site a gradient or an asymmetry that the structure's symmetry forbids. Where it makes a site's atoms differ, the largest is given. An NQR line leaves out the hyperfine field of that order, which would split it.", "The remaining notes are on the crystal's structure and ground state.", "r²SCAN puts the magnetic metals Cr, Fe and Co too low in energy beside many of their compounds, so one that has been made can seem unstable, most of all where that element is among its competing phases.", "r²SCAN can give a metal moments that are too large, or that the real one lacks, and can choose the wrong order."], "caution": "Some of these results are doubtful; see the notes after them.", "structure": {"cell": {"a": 4.514, "c": 11.076}, "sites": [["Sc", "2c", 0, 0, 0.2474], ["Sc", "2d", "1/3", "2/3", 0.0825], ["Sc", "2d", "1/3", "2/3", 0.5854], ["Co", "2d", "1/3", "2/3", 0.833], ["Rh", "1a", 0, 0, 0], ["Rh", "1b", 0, 0, 0.5], ["Rh", "2d", "1/3", "2/3", 0.3324]], "relaxed_in": "r²SCAN", "starting_structure": "a calculated one from the Alexandria database"}, "values": {"sites": {"Sc1": {"Vzz_1e21_V_per_m2": -0.36, "asymmetry": 0.82, "Vzz_axis": "towards a neighbouring Rh", "isotope": "45Sc", "quadrupole_coupling_size_MHz": 1.9, "highest_NQR_line_MHz": 0.378}, "Sc2": {"Vzz_1e21_V_per_m2": 0.26, "asymmetry": 0.6, "Vzz_axis": "at 45° to its shortest bond (to Rh)", "isotope": "45Sc", "quadrupole_coupling_size_MHz": 1.39, "highest_NQR_line_MHz": 0.287}, "Sc3": {"Vzz_1e21_V_per_m2": 0.39, "asymmetry": 0.22, "Vzz_axis": "along its bonds to Co and Rh", "isotope": "45Sc", "quadrupole_coupling_size_MHz": 2.05, "highest_NQR_line_MHz": 0.438}, "Co": {"Vzz_1e21_V_per_m2": -0.59, "asymmetry": 0.16, "isotope": "59Co", "quadrupole_coupling_size_MHz": 5.99, "highest_NQR_line_MHz": 1.28}, "Rh1": {"Vzz_1e21_V_per_m2": -1.24, "asymmetry": 0.59}, "Rh2": {"Vzz_1e21_V_per_m2": -0.95, "asymmetry": 0.22}, "Rh3": {"Vzz_1e21_V_per_m2": -1.19, "asymmetry": 0.0}}}, "ground_state": {"method": "r²SCAN", "program": "dft", "energy_above_hull_meV_per_atom": 7, "magnetic_order": "antiferromagnetic"}, "notes_on_the_results": {"notes": ["At Sc1, a coarser mesh of k-points changes the gradient by 8%.", "At Sc2, a coarser mesh of k-points changes the gradient by 5%.", "At Sc3, a coarser mesh of k-points changes the gradient by 7%.", "At Co, Rh1, Rh2 and Rh3, a coarser mesh of k-points may change the gradient by up to a quarter, or by 0.04 × 10²¹ V/m² where it is small.", "Where the asymmetry is near 1, Vzz's sign and axis say little.", "The remaining notes are on the crystal's structure and ground state.", "Another structure of this formula, one from Alexandria in space group P4/mmm, lies 7 meV per atom below the crystal."]}, "run_times": {"this_property": ["r²SCAN single point with electric field gradients, 2 runs (24 atoms, spin-polarised): 2.0 min (240 k-points) and 3.0 min (448 k-points) on 16 vCPUs (Intel Xeon)."]}}